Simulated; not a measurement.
{"formula": "YScTe2", "space_group": "R3m", "property": "plasma frequency and Fermi velocity", "method": {"name": "r²SCAN+rVV10", "program": "The DFT code and BoltzTraP2 26.3.1", "known_error": "In our tests on 28 metals, its plasma frequencies missed the measured ones by 13% in the median and were mostly too high, most of all in the magnets Fe and FeSn, at 1.7 and 2.6 times the measured."}, "notes": ["BoltzTraP2 interpolated the bands from 111 irreducible k-points. The sums over the Fermi surface are at 300 K, without spin–orbit coupling. The plasma frequency is Drude's, unscreened. All electrons are taken to have one mean free path λ, which isn't calculated. Correlations that make electrons heavier are left out.", "These are the figures of the magnetic order that is given, and can change much with that order."], "caution": "The crystal's structure or ground state is in some doubt; see the notes after the results.", "structure": {"cell": {"a": 4.118, "c": 22.107}, "sites": [["Y", "3a", 0, 0, 0], ["Sc", "3a", 0, 0, 0.1732], ["Te", "3a", 0, 0, 0.5798], ["Te", "3a", 0, 0, 0.7585]], "relaxed_in": "r²SCAN+rVV10", "starting_structure": "a calculated one from the Alexandria database"}, "values": {"plasma_frequency_eV": 1.71, "rms_fermi_velocity_1e5_m_per_s": 2.77, "resistivity_times_mean_free_path_1e-16_ohm_m2": 51.0, "lowest_plasma_frequency_eV": 1.51, "highest_plasma_frequency_eV": 1.8, "resistivity_times_mean_free_path_along_best_axis_1e-16_ohm_m2": 49.7, "resistivity_times_mean_free_path_along_worst_axis_1e-16_ohm_m2": 53.8}, "ground_state": {"method": "r²SCAN+rVV10", "program": "dft", "energy_above_hull_meV_per_atom": 26, "magnetic_order": "antiferromagnetic", "kind_of_order_is_decided_in_this_method": false}, "notes_on_the_results": {"notes": ["The plasma frequency is 1.80 eV in the ab plane and 1.51 along c, with a root mean square of 1.71. On their own k-mesh, these sums have 0.40 states per eV and atom at the Fermi level.", "The resistivity times λ is 49.7 × 10⁻¹⁶ Ω m² in the ab plane and 53.8 along c, with a harmonic mean of 51.0.", "The remaining notes are on the crystal's structure and ground state.", "Another structure of this formula, one from OQMD in space group P-3m1, lies 12 meV per atom below the crystal.", "The magnetic order is undecided, since the lowest states are too close to rank with confidence. Only some starts reach its moments, and DFT often gives such a metal moments that the real one lacks, so this one's may not be real."]}, "run_times": {"this_property": ["r²SCAN+rVV10 single point with band energies, 3 runs (8 atoms, 1,024 k-points, spin-polarised): from 26 s (bands at 49 k-points) to 48 s (bands at 320 k-points) on 16 vCPUs (AMD EPYC), summing to 1.9 min.", "BoltzTraP2, band interpolation and Boltzmann transport, 2 runs (8 atoms, 12 bands): 2 s (111 irreducible k-points) and 3 s (49 irreducible k-points) on 4 vCPUs (AMD EPYC).", "Together these used 30 vCPU-minutes."]}}